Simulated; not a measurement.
{"formula": "Ni3Pt", "space_group": "P6_3/mmc", "property": "magnetic ground state among collinear orders", "method": {"name": "r²SCAN", "program": "dft", "known_error": "On metals of V to Ni other than oxides and halides in our tests, it told rightly whether a magnet has a net moment or is an antiferromagnet in 82 of 96, made strong magnets' net moments 14% too large on average, and gave moments to 13 of 22 that have no magnetic order. Its competing phases and elements may have used one too. Put on one zero, their energies agreed within 0.13 meV per atom in nine of ten, but about one magnetic run in fifty ended in another state."}, "notes": ["The moments are spins alone, and a site's is that within a sphere whose radius is about 0.4 of its atom's shortest bond.", "The values with spin–orbit coupling rest on a further run, with no atom moved and the spins started along c. All the others leave it out.", "Moments that are too large can reverse the polarisation's sign, as they do in iron.", "In our tests r²SCAN made most magnetic metals' net moments too large, a few by over half. A weak moment can be several times too large, and even a large one may not be real."], "caution": "Some of these results are doubtful; see the notes after them.", "values": {"magnetic_order": "ferromagnetic", "kind_of_order_is_decided_in_this_method": true, "net_moment_μB_per_formula_unit": 2.81, "magnetisation_T": 0.69, "site_moments_μB": {"Ni": 0.88, "Pt": 0.37}, "spin_polarisation_at_fermi_level_percent": -69, "with_spin_orbit": {"sizes_of_spin_moments_μB": {"Ni": 0.88, "Pt": 0.38}, "net_spin_moment_μB_per_formula_unit": 2.81}, "without_it_on_the_same_k_points": {"sizes_of_spin_moments_μB": {"Ni": 0.89, "Pt": 0.38}, "net_spin_moment_μB_per_formula_unit": 2.84}, "list_of_orders": [{"order": "parallel spins", "energy_meV_per_magnetic_atom": 0}, {"order": "spins opposed in none of the Ni–Ni pairs at 2.52 Å, none at 2.54 Å and 2/3 at 2.63 Å (0.1 μB on Pt)", "energy_meV_per_magnetic_atom": 52}, {"order": "spins opposed in 2/3 of the Ni–Ni pairs at 2.52 Å, 1/3 at 2.54 Å and none at 2.63 Å (0.3 μB on Pt)", "energy_meV_per_magnetic_atom": 53}, {"order": "spins opposed in none of the Ni–Ni pairs at 2.52 Å, half at 2.54 Å and none at 2.63 Å (0.1 μB on Pt)", "energy_meV_per_magnetic_atom": 58}]}, "measured": ["Measured on Ni0.75Pt0.25 (alloy): saturation moment per atom 0.44 μB."], "structure": {"cell": {"a": 5.144, "c": 4.168}, "sites": [["Ni", "6h", 0.837, 0.674, 0.25], ["Pt", "2c", "1/3", "2/3", 0.25]], "relaxed_in": "r²SCAN", "starting_structure": "a calculated one from the Alexandria database"}, "ground_state": {"method": "r²SCAN", "program": "dft", "energy_above_hull_meV_per_atom": 33}, "notes_on_the_results": {"notes": ["By their coarse meshes of k-points, the list's energies can be several meV off.", "The polarisation is averaged over about 0.1 eV, and is negative since it favours the minority spin.", "The crystal lies 33 meV per atom above another structure of this formula, one from the Materials Project in space group Pm-3m.", "This is the lowest state found from 13 collinear starts. The list's distances and energies, per Ni, are from rougher runs with fewer k-points, on the structure relaxed from parallel spins. With the two compared states relaxed and with the full k-points, the best other state lies 48 meV per Ni higher. The list leaves out further states, from +85 up."]}}